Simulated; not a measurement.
{"formula": "WMoTe4", "space_group": "Cmm2", "property": "Raman spectrum", "method": {"name": "harmonic modes at Γ, from force constants by displacements in r²SCAN+rVV10, and Born charges and Raman tensors by perturbation theory in r²SCAN, with Placzek's formula for a powder's areas at 532 nm and 300 K, off resonance", "program": "The DFT code, with our own scripts for the modes, their symmetries and their areas", "known_error": "In our tests on 40 insulators, half of 110 measured Raman lines were met within 1.4%, and nine in ten within 7%; the line of largest area was the one that is measured strongest in 8 of 10 crystals (whose spectra we took from memory), and no efficiency was set against a measured one."}, "notes": ["Strongest means of largest area. Widths aren't calculated, and a narrow line may stand taller.", "Only a few kinds of bond are examined in naming a mode's motion, so it may also stretch others.", "Polar modes are given at their transverse frequencies, with only the Raman area that is scattered within about 15 cm⁻¹ of those. Their longitudinal and oblique waves scatter at other frequencies, and are left out of the lines, the total and the shares.", "Stability away from Γ wasn't calculated.", "The values leave out spin–orbit coupling.", "The remaining notes are on the crystal's structure and ground state.", "Without spin–orbit coupling, a narrow gap in r²SCAN+rVV10 of a compound of Sb, Te, Hg or Tl can be too wide as well as too narrow.", "With spin–orbit coupling a gap in r²SCAN+rVV10 is usually too narrow, so it needn't be nearer the real one than the gap without."], "caution": "Some of these results are doubtful; see the notes after them.", "structure": {"cell": {"a": 3.553, "b": 14.522, "c": 6.121}, "sites": [["W", "2a", 0, 0, 0], ["Mo", "2b", 0, 0.5, 0.4983], ["Te", "4e", 0, 0.1238, 0.3332], ["Te", "4e", 0, 0.3766, 0.8327]], "relaxed_in": "r²SCAN+rVV10", "starting_structure": "a calculated one from the Open Quantum Materials Database"}, "values": {"lines_allowed_by_symmetry": 15, "strongest_line_cm-1": 181, "strongest_line_percent_of_area": 81, "strongest_line_efficiency_1e-9_per_cm_per_sr": 5600, "total_efficiency_1e-9_per_cm_per_sr": 6900, "lines": [{"frequency_cm-1": 75, "symmetry": "B1", "area_percent_of_strongest": "<1", "kinetic_energy_and_motion": "Te 69%, W 18%"}, {"frequency_cm-1": 96, "symmetry": "A1", "area_percent_of_strongest": 4, "kinetic_energy_and_motion": "Te 55%, W 27%, Mo 18%"}, {"frequency_cm-1": 98, "symmetry": "B2", "area_percent_of_strongest": "<1", "kinetic_energy_and_motion": "Te 71%, W 17%"}, {"frequency_cm-1": 120, "symmetry": "B2", "area_percent_of_strongest": "<1", "kinetic_energy_and_motion": "Te 100%"}, {"frequency_cm-1": 123, "symmetry": "A2", "area_percent_of_strongest": 3, "kinetic_energy_and_motion": "Te 100%"}, {"frequency_cm-1": 138, "symmetry": "A2", "area_percent_of_strongest": "<1", "kinetic_energy_and_motion": "Te 100%"}, {"frequency_cm-1": 151, "symmetry": "B2", "area_percent_of_strongest": "<1", "kinetic_energy_and_motion": "Te 99%"}, {"frequency_cm-1": 168, "symmetry": "A1", "area_percent_of_strongest": 7, "kinetic_energy_and_motion": "Te 100%"}, {"frequency_cm-1": 181, "symmetry": "A1", "area_percent_of_strongest": 100, "kinetic_energy_and_motion": "Te 100%"}, {"frequency_cm-1": 195, "symmetry": "B1", "area_percent_of_strongest": 4, "kinetic_energy_and_motion": "W 59%, Te 41%; stretches W–Te"}, {"frequency_cm-1": 204, "symmetry": "A1", "area_percent_of_strongest": "<1", "kinetic_energy_and_motion": "Te 50%, W 49%; stretches W–Te"}, {"frequency_cm-1": 221, "symmetry": "B2", "area_percent_of_strongest": "<1", "kinetic_energy_and_motion": "W 55%, Te 39%; stretches W–Te"}, {"frequency_cm-1": 239, "symmetry": "B1", "area_percent_of_strongest": 1, "kinetic_energy_and_motion": "Mo 75%, Te 25%; stretches Mo–Te"}, {"frequency_cm-1": 241, "symmetry": "A1", "area_percent_of_strongest": 3, "kinetic_energy_and_motion": "Mo 69%, Te 31%; stretches Mo–Te"}, {"frequency_cm-1": 283, "symmetry": "B2", "area_percent_of_strongest": "<1", "kinetic_energy_and_motion": "Mo 70%, Te 27%; stretches Mo–Te"}], "optical_modes_by_where_symmetry_allows_them": {"Raman": "2A2", "Raman and infrared": "5A1 + 3B1 + 5B2"}, "mean_electronic_permittivity": 14.33}, "ground_state": {"method": "r²SCAN+rVV10", "program": "dft", "energy_above_hull_meV_per_atom": 25, "magnetic_order": "none"}, "notes_on_the_results": {"notes": ["In the vibration at 181 cm⁻¹, with the largest move of an atom taken as 0.1 Å, the first-order changes of length include +0.07 to +0.08 Å for W–Te (2.72 Å long) and +0.05 to +0.06 Å for Mo–Te (2.72 Å long).", "For the three strongest lines, the sites with at least 15% of the kinetic energy are: Te2 (52%) and Te1 (48%) in the A1 line at 181 cm⁻¹; Te1 (52%) and Te2 (47%) in the A1 line at 168 cm⁻¹; Te2 (28%), W (27%), Te1 (27%) and Mo (18%) in the A1 line at 96 cm⁻¹. An element's sites are numbered in the structure's order.", "With a least direct gap of only 1.14 eV in r²SCAN+rVV10, the Raman strengths are rough, and in our test a gap of 1.2 eV gave ZnO the wrong strongest line. They grow fast as a gap narrows, so any error in the gap shows in them, and a laser of 2.33 eV that is near the real gap, or above it, gives other strengths, by resonance.", "The remaining notes are on the crystal's structure and ground state.", "In a separate calculation of its elastic constants at 0 K, a strain lowered the structure's energy, so it came out mechanically unstable. These values are for it undistorted.", "Another structure of this formula, one from Alexandria in space group Cm, lies 16 meV per atom below the crystal."]}, "run_times": {"this_property": ["r²SCAN+rVV10 finite-difference Γ-point phonons with their ground state (6 atoms, 160 k-points): 35 s on 16 vCPUs (AMD EPYC).", "r²SCAN DFPT permittivity and Born charges with their ground state (6 atoms, 160 k-points, further k-points of its own for the field's response): 25 s on 16 vCPUs (AMD EPYC).", "r²SCAN DFPT Raman tensors and χ⁽²⁾ with their ground state (6 atoms, 196 k-points, 1,008-point k-mesh for the density and further k-points of its own for the field's response): 3.4 min on 16 vCPUs (AMD EPYC).", "Together these used 70 vCPU-minutes."]}}